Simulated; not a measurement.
{"formula": "In7AlAs8", "space_group": "F-43m", "property": "point defect", "of": {"defect": "Ni on In's site", "site": ["In", "4a", 0, 0, 0]}, "method": {"name": "r²SCAN+rVV10 supercell at one k-point, searched from several starting structures in PBEsol, corrected for its size, and set against HSE06's band edges", "program": "VASP 6.6.1, with our DFT code for the band edges and the permittivity, and pydefect 0.10.1 for the correction", "known_error": "Twenty-nine levels of Ti to Cu, nearly all in tetrahedral semiconductors, were 0.2 eV from measured ones on average, but both in gaps of over 3.5 eV were 0.8 too high; formation energies were 0.5 eV off for Schottky and Frenkel pairs, nearly all in halides, and a like calculation of neutral oxygen vacancies was 0.8 eV off."}, "notes": ["Where Ni has a partly filled d or f shell, its levels are less sure, since r²SCAN misplaces such a shell.", "Only the nearest neighbours are listed, so longer bonds may be left out."], "caution": "Some of these results are doubtful; see the notes after them.", "values": {"host_band_gap_eV": 0.69, "stable_charges": [0, -1], "transition_levels": [{"charges": "0/-1", "above_valence_band_eV": 0.38, "below_conduction_band_eV": 0.31}], "formation_energy_with_fermi_level_at_valence_band_top_eV": {"0": 1.53, "-1": 1.91, "-2": 3.19}, "formation_energy_with_fermi_level_in_mid_gap_eV": 1.53, "growth_for_these_energies": {"favours_the_defect": "most", "chemical_potentials_from_elements_at_0_K_eV": {"Ni": -0.38, "In": -0.46}, "in_equilibrium_with": ["the phases into which the crystal would decompose, in its place", "solid InAs from the Materials Project", "solid NiAl from the Materials Project", "solid NiAs₂ from the Materials Project"]}, "unpaired_electrons": {"0": 3, "-1": 2}, "capture_of_a_carrier": {"charge_before": -1, "captures": "hole", "zero_phonon_line_eV": 0.38, "relaxation_energy_eV": 0.11, "mean_phonon_energy_meV": 17, "huang_rhys_factor": 6.4, "classical_barrier_to_nonradiative_capture_eV": 0.18, "emission_peak_if_radiative_eV": 0.28, "emission_width_at_300_K_eV": 0.18}}, "structure": {"cell": {"a": 12.055}, "sites": [["In", "4a", 0, 0, 0], ["In", "24g", 0.0007, 0.25, 0.25], ["Al", "4b", 0.5, 0.5, 0.5], ["As", "16e", 0.3804, 0.3804, 0.3804], ["As", "16e", 0.875, 0.875, 0.875]], "relaxed_in": "r²SCAN+rVV10", "starting_structure": "an ordered model of a disordered alloy, made by putting other elements into a structure from the Materials Project or the Crystallography Open Database and relaxing it with the learned potential PET-OMat"}, "ground_state": {"method": "r²SCAN+rVV10", "program": "our DFT code", "energy_above_hull_meV_per_atom": 8, "magnetic_order": "none"}, "notes_on_the_results": {"notes": ["Charges from +1 to −3 were calculated, in a supercell of 64 atoms whose images lie 12.1 Å apart. There, at one mean-value k-point, away from Γ, VASP relaxed 23 defect structures with PBEsol, and then, with r²SCAN+rVV10, the best at each charge that the defect held. A relaxation stops, often at its first step in the second functional, once it is predicted to gain under 4 meV more in the first or 8 meV in the second, and that gain is counted. One that runs out of steps may have up to 50 meV left. The size correction (after Kumagai and Oba) uses a static permittivity of 13.7, from our DFT code's perturbation theory with r²SCAN. That functional gives this crystal a direct gap of only 0.43 eV, so the permittivity is a rough one, from a coarse k-mesh that avoids the points of high symmetry. Of two sites it is on the one that is lowest at a charge of −1, by 0.13 eV in PBEsol. Its other charges were started only there, and on another site its levels may differ.", "Aligned by the mean electrostatic potential, HSE06's valence-band top lies 0.15 eV below r²SCAN+rVV10's, and its conduction-band bottom 0.14 eV above r²SCAN+rVV10's, whose gap is 0.40 eV with the supercell's settings. Unless it is said below, a deep level stays put while those edges move, so its depth changes by that edge's shift.", "No positive state was found to be stable in the gap (though the crossing (+1/0) lies only 0.03 eV inside the valence band).", "At a charge of −1, with two unpaired electrons and 68% of the atoms' spin on one Ni, it has 4 As at 2.32 Å, where In had 4 As at 2.61 Å. At a charge of 0, with three unpaired electrons and 56% of the atoms' spin on one Ni, it has 4 As at 2.33 Å, where In had 4 As at 2.61 Å.", "These energies put the crystal 8 meV per atom above its competing phases of other formulas, which is within the functional's error, so it is taken as level with them, which narrows the chemical potentials' range or fixes them.", "At a charge of −1 the defect can capture a hole from the valence-band top, which frees 0.38 eV. The atoms then move, by 2.3 amu^½ Å in mass-weighted distance, and give 0.11 eV to phonons, so the emission peaks at 0.28 eV. Of that relaxation, 0.02 eV is the correction for the cell's size, mostly for the ions' polarisation beyond it. The motion and its forces are only those within the cell. By the forces that set off that motion, the phonons' mean energy is 17 meV, and so the Huang–Rhys factor is 6.4. That makes the band 0.10 eV wide at half its height in the cold, and 0.18 eV at 300 K. The two states' parabolas cross 0.18 eV up, which is the classical barrier to capture without light. Any error in HSE06's gap passes into these energies. Stiff modes rule the phonons' mean energy, so the Huang–Rhys factor is a lower bound. This isn't the light of a transition within Ni's own d or f shells, which wasn't calculated. In our tests in GaN, this method's emission peaks were 0.15 to 0.9 eV too low.", "These numbers aren't settled, and are only for information. With the Fermi level at the valence-band top, the formation energy came out at 1.56 eV at a charge of +1.", "With the Fermi level at the valence-band top, the formation energy is 4.92 eV at a charge of −3. By these runs that charge is never stable, and in a larger cell the defect may not keep it.", "The remaining notes are on the crystal's structure and ground state.", "In r²SCAN+rVV10, a gap as narrow as this crystal's is often half the real one, or less."]}, "run_times": {"this_property": ["Our DFT code, r²SCAN single point, 2 runs (16 atoms): 6 s (3×3×3 k-mesh) and 12 s (5×5×5 k-mesh) on 4 vCPUs (AMD EPYC).", "Our DFT code, r²SCAN single point with band energies (16 atoms, 4×4×4 k-mesh, bands at 32 k-points): 15 s on 16 vCPUs (AMD EPYC).", "Our DFT code, r²SCAN single point with band energies, 2 runs (16 atoms, 4×4×4 k-mesh): 10 s (bands at 2 k-points) and 15 s (bands at 4 k-points) on 4 vCPUs (AMD EPYC).", "Our DFT code, HSE06 single point (16 atoms, 4×4×4 k-mesh): 91 s on 16 vCPUs (AMD EPYC).", "Our DFT code, r²SCAN DFPT permittivity and Born charges with their ground state (16 atoms, 3×3×3 k-mesh): 1.9 min on 16 vCPUs (AMD EPYC).", "Our DFT code, r²SCAN DFPT Γ-point phonons with their ground state (16 atoms, 3×3×3 k-mesh): 11 min on 16 vCPUs (AMD EPYC).", "pydefect, finite-size charge corrections, 25 runs: 2 to 3 s each on 4 vCPUs, summing to 59 s.", "Its runs, timed or not, include those on the perfect crystal, and any on an element, but not those behind its hull of competing phases."]}}